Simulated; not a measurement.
{"formula": "RbPd2Se3", "space_group": "P-3m1", "property": "relaxed structure and formation energy", "method": {"name": "r²SCAN+rVV10", "program": "dft"}, "notes": ["A learned potential took the relaxation's first steps, and DFT finished it. No distortion of lower symmetry was looked for, except any that an order of spins or orbitals brings, so the crystal may be unstable against one.", "The hull is built from a list of measured and predicted phases of these elements, in the same method. Most of those were relaxed by a learned potential and then loosely by DFT, which in a few left the potential's cell as it was.", "In our tests the cohesive energies of 22 transition metals missed by 0.4 eV per atom on average, and a compound carries its elements' errors in proportion.", "A label such as Pd1 counts that element's sites, in the structure's order.", "The formation energy is relative to bcc Rb, fcc Pd (ferromagnetic in r²SCAN+rVV10, unlike the real metal; the moments lower that metal by about 10 meV per Pd atom) and trigonal Se."], "caution": "Some of these results are doubtful; see the notes after them.", "values": {"formation_energy_eV_per_atom": -0.683, "energy_above_hull_meV_per_atom": 8, "cohesive_energy_eV_per_atom": 3.65, "band_gap_eV": 0.89, "gap_is_direct": true, "least_direct_gap_eV": 0.89, "density_g_per_cm3": 5.64, "volume_Å3_per_atom": 26.25, "magnetic_order": "none", "dimensions_of_bonding": 3, "is_polar": false, "nearest_neighbours_Å": {"Pd–Se": 2.46, "Rb–Pd": 3.41}, "neighbours": {"Rb": "3 Pd at 3.41 Å and 9 Se (3 at 3.51 and 6 at 3.91 Å) [3 more Se at 4.48 Å]", "Pd1": "6 Se at 2.51 Å [PdSe₆ octahedron, angles 84 to 96°]", "Pd2": "4 Se at 2.46 Å and 2 Rb at 3.41 Å [PdSe₄ square, angles 86 to 94°]", "Se": "3 Pd (2 at 2.46 and 1 at 2.51 Å) and 3 Rb (1 at 3.51 and 2 at 3.91 Å)"}, "shortest_distances_of_other_pairs_Å": {"Pd–Pd": 3.65}, "lowest_mixture_of_other_formulas": [{"formula": "Rb2Pd3Se4", "space_group": "Fddd", "share_of_atoms": 0.75, "formation_energy_eV_per_atom": -0.813, "structure_is_from": "the Materials Project"}, {"formula": "PdSe2", "space_group": "P-3m1", "share_of_atoms": 0.25, "formation_energy_eV_per_atom": -0.323, "structure_is_by_analogy": true}], "energy_above_that_mixture_meV_per_atom": 8}, "structure": {"cell": {"a": 7.307, "c": 6.813}, "sites": [["Rb", "2d", "1/3", "2/3", 0.3938], ["Pd", "1a", 0, 0, 0], ["Pd", "3e", 0.5, 0, 0], ["Se", "6i", 0.1695, 0.8305, 0.8101]], "relaxed_in": "r²SCAN+rVV10", "before_relaxation": {"source": "a calculated one, made by putting other elements into a structure from the Materials Project or the Crystallography Open Database and relaxing it with the learned potential PET-OMat", "space_group": "P-3m1", "cell": {"a": 7.474, "c": 7.028}, "sites": [["Rb", "2d", "1/3", "2/3", 0.3958], ["Pd", "1a", 0, 0, 0], ["Pd", "3e", 0.5, 0, 0], ["Se", "6i", 0.1701, 0.8299, 0.8207]]}}, "notes_on_the_results": {"notes": ["Through its 6 Se, Pd1 shares edges with 6 Pd. Through its 4 Se, Pd2 shares edges with 2 Pd, and corners with 4 Pd (Pd–Se–Pd 96°). That count leaves out Rb.", "Another structure of this formula, one built by analogy with a form of RbPt₂Se₃, in space group R-3m, lies 7 meV per atom below the crystal. That structure has a formation energy of −0.690 eV per atom and 26.0 Å³ per atom, and is listed with 12 atoms in its primitive cell. On its own mesh of k-points, that structure's gap is 1.0 eV in r²SCAN+rVV10.", "The PdSe₂ in the mixture lies 9 meV per atom below a measured form, which is in space group Pbca (COD 1539273).", "No moments survive from a start with parallel spins.", "The band gap is direct, at a point near k = (0.49, 0, 0.33). The valence bands are as high at L, to within 0.01 eV. Here k is in the reciprocal axes of the conventional cell.", "At its size, the gap in r²SCAN+rVV10 is typically 20 to 40% too narrow, by our tests, and can be under half the real one."], "on_the_method": {"known_error": "On compounds with a large volume per atom in our tests, it missed measured formation enthalpies by 0.06 eV per atom and volumes by 1.7% on average. Its competing phases and elements may have used any of our builds. Put on one zero, their energies agreed within 0.13 meV per atom in nine of ten, but about one magnetic run in fifty ended in another state."}}, "run_times": {"relaxation_and_ground_state": ["r²SCAN+rVV10 single point, 2 runs (12 atoms): 23 s (150 k-points) and 36 s (36 k-points, spin-polarised) on 4 vCPUs (Intel Xeon).", "r²SCAN+rVV10 relaxation (12 atoms, 36 k-points, 5 steps): 22 s on 4 vCPUs (Intel Xeon).", "r²SCAN+rVV10 single point with band energies (12 atoms, 48 k-points, bands at 40 k-points): 12 s on 16 vCPUs (Intel Xeon).", "r²SCAN+rVV10 single point with band energies, 2 runs (12 atoms, 48 k-points): 17 s (bands at 18 k-points) and 21 s (bands at 22 k-points) on 4 vCPUs (Intel Xeon).", "Together these used 11 vCPU-minutes."]}}